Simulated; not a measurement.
{"formula": "Ba2SrTeO6", "space_group": "R-3", "property": "point defect", "of": {"defect": "Sr on Ba's site"}, "method": {"name": "HSE06 supercell at one k-point, with the atoms held where r²SCAN left them after a search in PBEsol, and corrected for its size", "program": "VASP 6.6.1, with our DFT code for the band gap and the permittivities, and pydefect 0.10.1 for the correction", "known_error": "This sort of defect wasn't checked systematically, but donors' levels deeper than 0.1 eV were 0.3 eV from measured ones on average, and anion vacancies' 0.5 eV."}, "notes": ["Charges from +2 to −2 were calculated, in a supercell of 60 atoms whose images lie 10.4 Å apart. There, at one mean-value k-point, away from Γ, VASP relaxed 17 defect structures with PBEsol, and then, with r²SCAN, the best at each charge that the defect held. A relaxation stops, often at its first step in the second functional, once it is predicted to gain under 4 meV more in the first or 8 meV in the second, and that gain is counted. One that runs out of steps may have up to 50 meV left. The size correction (after Kumagai and Oba) uses a static permittivity of 15.0 to 19.5 by axis.", "An electron that might trap itself beside it wasn't sought.", "The remaining notes are on the crystal's structure and ground state.", "The gap in r²SCAN is typically 20 to 30% too narrow, by our tests."], "caution": "Some of these results are doubtful; see the notes after them.", "values": {"stable_charges": null, "transition_levels": null}, "structure": {"cell": {"a": 6.113, "c": 14.745}, "sites": [["Ba", "6c", 0, 0, 0.2516], ["Sr", "3a", 0, 0, 0], ["Te", "3b", 0, 0, 0.5], ["O", "18f", 0.0399, 0.4721, 0.2422]], "relaxed_in": "r²SCAN", "starting_structure": "a calculated one from the Materials Project"}, "ground_state": {"method": "r²SCAN", "program": "our DFT code", "energy_above_hull_meV_per_atom": 0, "magnetic_order": "none"}, "notes_on_the_results": {"notes": ["VASP then ran HSE06 on five of the defect's structures and on the perfect cell, with the atoms held. Those are the states that were stable in r²SCAN or might become so, and the hybrid hasn't tested any other charge. The valence-band top is the perfect cell's highest level, moved by r²SCAN's step from its k-point to the true top, and the gap of 5.3 eV is HSE06's by our DFT code. These values leave out spin–orbit coupling, which hardly changes the ground state's gap.", "Its levels in HSE06 aren't settled, since the study in r²SCAN, with self-interaction taken out, traps a hole on it, and the hybrid binds it less than that study does, and by under 0.6 eV if at all, on a structure from that study.", "Counting from the valence-band top, the study from r²SCAN's energies, in the same gap, has (+1/0) at 0.75 eV; (0/−2) at 4.77 eV. That study's energy at a charge of +1 isn't plain r²SCAN's, whose self-interaction tends to spread a carrier. The trapped hole's energy is taken from its orbital, as calculated in the same structure without that carrier. Not all of that study's levels are settled.", "These further numbers aren't settled. By HSE06's own states, at +2, +1, 0, −1 and −2, the metastable (+1/0) lies 0.35 eV above the valence-band top, (+2/0) lies 0.38 eV above the valence-band top and (0/−2) lies 0.61 eV below the conduction-band bottom."]}, "run_times": {"this_property": ["Our DFT code, r²SCAN single point (10 atoms, 4×4×4 k-mesh): 6 s on 4 vCPUs (AMD EPYC).", "Our DFT code, HSE06 single point with band energies (10 atoms, 3×3×3 k-mesh, bands at 4 k-points): 30 s on 16 vCPUs (AMD EPYC).", "Our DFT code, r²SCAN single point with band energies (10 atoms, 5×5×5 k-mesh, bands at 4 k-points): 7 s on 4 vCPUs (AMD EPYC).", "Our DFT code, r²SCAN DFPT Γ-point phonons, permittivity and Born charges with their ground state (10 atoms, 4×4×4 k-mesh, further k-points of its own for the field's response): 24 s on 16 vCPUs (AMD EPYC).", "pydefect, finite-size charge corrections, 30 runs: 2 to 4 s each on 4 vCPUs, summing to 73 s.", "Its runs, timed or not, include those on the perfect crystal, and the semilocal search for the defect's structures."]}}